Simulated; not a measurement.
{"formula": "Y2NiIr", "space_group": "P2_1/m", "property": "optical response and colour of a metal", "method": {"name": "r²SCAN", "program": "dft", "known_error": "In our tests on 21 metals, its reflectance near 633 nm missed the measured one by 4 percentage points in the median, but by 19 to 28 in copper, TiN and AuAl₂, and in an earlier test by 38 in VN."}, "notes": ["The spectrum is that of independent particles, without local fields or spin–orbit coupling. The free electrons' damping isn't calculated, but taken as 0.1 eV. The transitions between bands are smeared by 0.1 eV, and their lifetimes, which would smooth peaks and dips, are left out.", "A reflectance is a flat surface's at normal incidence, and the colour is that of its mirror reflection in daylight. They and ε are means over polarisations. The film is free-standing and has that mean ε, and the sunlight is AM1.5G. The sphere is far smaller than the wavelength, and a value for a range is a mean over photon energy.", "The lowest plasmon is taken as the first energy at which ε₁ rises through zero with an ε₂ under 2, or under 5 if that zero is sharp. The strongest peak of energy loss can lie far higher. Over 8 eV ε₁ often grazes zero, so the plasmon can be many eV wide, and another zero could have counted. Its energy hasn't been tested against measurement."], "caution": "The crystal's structure or ground state is in some doubt; see the notes after the results.", "values": {"unscreened_plasma_energy_of_free_electrons_eV": 3.47, "least_unscreened_plasma_energy_over_polarisations_eV": 2.77, "polarisation_of_plasmon_and_onset": "in the direction in which the crystal conducts best", "lowest_plasmon_eV": 13.38, "interband_onset_eV": null, "reflectance_percent": {"450 nm": 56, "550 nm": 59, "633 nm": 59, "650 nm": 59}, "permittivity_at_633_nm": {"ε1": -2.5, "ε2": 26}, "interband_ε2": {"0.5 eV": 40, "0.75 eV": 24, "1 eV": 28, "1.25 eV": 33, "1.5 eV": 32, "2 eV": 25, "3 eV": 12, "5 eV": 6.4}, "plasmonic_quality_−ε1/ε2_at_633_nm": 0.1, "colour_CIELAB": {"L*": 81, "a*": 0, "b*": 2, "C*": 2}, "sunlight_absorbed_by_an_opaque_piece_percent": 42, "daylight_through_a_10_nm_film_percent": 20, "width_of_hyperbolic_range_eV": 0.0, "absorption_of_a_small_sphere_in_water_um2_per_um3": {"400 to 700 nm": 15, "700 to 1350 nm": 4.0}, "mean_interband_ε2_from_800_to_2500_nm": 30}, "structure": {"cell": {"a": 5.628, "b": 4.047, "c": 7.805, "beta": 110.33}, "sites": [["Y", "2e", 0.2123, 0.25, 0.4316], ["Y", "2e", 0.215, 0.25, 0.9252], ["Ni", "2e", 0.6466, 0.25, 0.7887], ["Ir", "2e", 0.642, 0.25, 0.284]], "relaxed_in": "r²SCAN", "starting_structure": "a calculated one from the Open Quantum Materials Database"}, "ground_state": {"method": "r²SCAN", "program": "dft", "energy_above_hull_meV_per_atom": 6, "magnetic_order": "none"}, "notes_on_the_results": {"notes": ["The free electrons' plasma energy is 3.47 eV (3.8 at 3° from c, 3.7 along b and 2.8 nearly perpendicular to the bc plane). The plasmon is given for light polarised in the direction in which the crystal conducts best. That polarisation's ε₁ first rises through zero at 0.78 eV, but with an ε₂ of 18 that is too damped to count as a plasmon. The lowest zero that is sharp, or has little loss, is the plasmon at 13.38 eV.", "Up to 8 eV, the mean ε₂ of the transitions between bands has a local peak of 33 at 1.2 eV. For light polarised in the direction in which the crystal conducts best, the ε₂ of the transitions between bands is already over 1 at 0.3 eV, the lowest energy that is looked at, so no onset is given. A clear window, in which it stays under 1 just above the plasmon, is looked for only where the plasmon lies under 5 eV.", "At 633 nm, by axis, ε is −8.7 + 30i along b, −1.4 + 23i at 4° from c and 2.5 + 24i nearly perpendicular to the bc plane. Depending on the polarisation, the reflectance runs from 55 to 66%, a contrast of 10 points by the unrounded values.", "The absorption of a small sphere of it in water has no strong, clear peak between 0.5 and 5 eV, but rises to 81 μm² per μm³ by 5 eV. The sphere's plasmon needs ε₁ near −3.5 and a small ε₂.", "From 1.57 eV to 2.25 eV, ε₁ is negative for one polarisation and positive for another, and that is the widest of several such stretches. But to count as hyperbolic it has to be larger in size than ε₂ in both, and no such range is 0.05 eV wide. Within that stretch it comes nearest at 1.81 eV, where ε is −6.6 + 34i along b and 4.9 + 26i nearly perpendicular to the bc plane.", "The remaining notes are on the crystal's structure and ground state.", "Learned potentials relaxed some other structures of this formula and put them higher, and DFT didn't calculate them, so one may still be lower."]}, "run_times": {"this_property": ["r²SCAN single point with independent-particle optics (8 atoms, 336 k-points, 88 empty bands): 74 min on 4 vCPUs (AMD EPYC)."]}}